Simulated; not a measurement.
{"formula": "AgSb2O6", "space_group": "C2/m", "property": "altermagnetism and spin splitting", "method": {"name": "r²SCAN", "program": "dft", "known_error": "Its classing of a given order agreed with a second analysis for all 137 antiferromagnets in our tests, so it is as sure as the calculated order and structure."}, "notes": ["These values belong to the calculated collinear order, which may well not be the real one, and another order would have others.", "In the calculated order, spins are opposed in all of the Ag–Ag pairs at 4.78 Å and in none at 5.23 Å. The real crystal's pattern can be another.", "The values leave out spin–orbit coupling.", "The remaining notes are on the crystal's structure and ground state.", "r²SCAN can choose the wrong magnetic order, or give one to a crystal that really has none."], "caution": "The crystal's structure or ground state is in some doubt; see the notes after the results.", "structure": {"cell": {"a": 5.233, "b": 9.238, "c": 4.783, "beta": 95.48}, "sites": [["Ag", "2a", 0, 0, 0], ["Sb", "4h", 0, 0.3312, 0.5], ["O", "4i", 0.3483, 0, 0.2752], ["O", "8j", 0.2029, 0.183, 0.7258]], "relaxed_in": "r²SCAN", "starting_structure": "a calculated one, made by putting other elements into a structure from the Materials Project or the Crystallography Open Database and relaxing it with the learned potential PET-OMat"}, "values": {"is_altermagnet": false, "largest_spin_moment_within_a_sphere_μB": 0.46}, "ground_state": {"method": "r²SCAN", "program": "dft", "energy_above_hull_meV_per_atom": 31, "magnetic_order": "antiferromagnetic", "kind_of_order_is_decided_in_this_method": false}, "notes_on_the_results": {"notes": ["It isn't an altermagnet, since a translation takes one spin's atoms to the other's, which makes the two spins' bands the same at every k-point. None of the orders that were searched is one.", "The remaining notes are on the crystal's structure and ground state.", "The crystal's relaxation began in space group P-31m with 9 atoms in the primitive cell, and didn't keep that symmetry.", "The magnetic order is undecided, since the states that were compared may fill their orbitals differently.", "Against the structure on which the magnetic orders were first compared, the lowest one's relaxation strains the crystal by up to 5.1% and shifts atoms by up to 0.11 Å.", "Without a U, the gap in r²SCAN of a compound with moments on an open d shell can be several times too narrow."]}}